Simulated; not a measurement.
{"material": "amorphous As₂₈Te₆₅Se₇", "nominal_atomic_percent": {"As": 28.0, "Se": 7.0, "Te": 65.0}, "how_its_cells_were_made": "A learned potential (a NEP) cooled 6 melts of about 100 atoms (starting temperature 1200 K) at 0.7 K/ps, under 0.3 GPa, and another, PET-MAD, annealed them. VASP, in r²SCAN+rVV10 without spin, then relaxed each glass's atoms and volume at 0 K. The melts were cooled under a load, which was chosen to bring six trial glasses near their measured densities. So fast a quench leaves more disorder than a real glass has, and the composition may really crystallise or unmix.", "cells": 6, "density": {"method": "The volume that VASP's r²SCAN+rVV10 gave after the learned potential's quench.", "known_error": "It was about 4% under the measured density in 32 chalcogenide glasses and films.", "g_per_cm3": 5.37}, "thermal_conductivity": {"method": "Calculated by the harmonic theory of Allen and Feldman, in r²SCAN+rVV10 without spin, by our plane-wave PAW DFT code. That relaxed each cell's atoms again at its volume, to 0.003 eV/Å, and found its force constants by perturbation theory, at 300 eV and Γ. They were interpolated to 4×4×4 wavevectors, with the long-ranged forces of the Born charges. Those forces are left out in cells 2, 3 and 4, and the levels there are smeared by 0.05 eV. A mode's diffusivity sums its couplings to the others by the heat flux, and we gave that sum's delta function a Gaussian's standard deviation of 0.28 to 0.29 meV, which is four spacings of the lower half of the modes. The modes have Bose–Einstein statistics, and the structure is frozen at every temperature. Anharmonicity, the long free paths of sound waves, any electrons' heat and a film's interfaces are left out.", "known_error": "It usually reads low, and it failed its check on changes. For about 35 chalcogenide glasses and films at room temperature, it gave a median of about 0.75 of the measured value, and 0.6 to 1.15 for eight in ten. Most bulk selenides read about 0.7, as did Ge₂Sb₂Te₅, the best-measured film, while one laboratory's films and two Te-rich glasses mostly read high. It followed the changes among bulk Ge–Ga–Se glasses, but among like tellurides it did worse than assuming none. Other temperatures are unchecked, and many such glasses soften or crystallise below 600 K.", "numerical_tests": "In tests on about ten chalcogenide cells, another k-point moved the value at 300 K by up to 4%, and the recommended 500 eV by about 1% at most. Leaving out the Born charges' forces lowered it by 2 to 6%. VASP's force constants, with our own sum, gave 7% more in one cell. Twice the atoms moved GeSe₂'s by −1 ± 3%.", "cautions": ["Some of these results are doubtful; see the notes after them."], "at_300_k_w_per_m_k": 0.13, "its_standard_error_over_the_cells": 0.003, "by_cell_at_300_k_w_per_m_k": {"1": 0.13, "2": 0.136, "3": 0.123, "4": 0.121, "5": 0.136, "6": 0.133}, "thermal_diffusivity_at_300_k_mm2_per_s": 0.109, "by_temperature_w_per_m_k": {"100 K": 0.123, "150 K": 0.127, "200 K": 0.129, "250 K": 0.13, "300 K": 0.13, "400 K": 0.13, "500 K": 0.131, "600 K": 0.131}, "notes_on_the_results": {"cautions": ["In cells 2 and 5, some interpolated modes away from Γ are imaginary, and are left out.", "In cell 5, halving or doubling the Gaussian changes the value at 100 K by 10%.", "Cell 3: Its response to a field was very uneven, or off by over 10% by the program's estimate, so it was run again without the field.", "Cell 4: Its response to a field was very uneven, or off by over 10% by the program's estimate, so it was run again without the field."]}}, "minimum_thermal_conductivity": {"method": "Cahill and Pohl's formula, for comparison, with the speeds of sound from Voigt's averages of VASP's r²SCAN+rVV10 elastic constants. For those a learned potential proposed how the ions follow a strain.", "known_error": "It reads high. For about 35 chalcogenides, the value at 300 K was a median 1.3 times the measured one, and 1.1 to 2.1 for eight in ten. Such cells' Young's moduli average about 14% under the measured ones, so the speeds are probably a little low.", "longitudinal_and_transverse_speeds_km_per_s": [2.17, 1.16], "at_300_k_w_per_m_k": 0.24, "at_high_temperature_w_per_m_k": 0.24}, "thermodynamics": {"method": "Our harmonic sums over the same r²SCAN+rVV10 modes of our DFT code, at constant volume.", "known_error": "They weren't checked against measurements. They leave out anharmonicity, expansion, the glass transition and the configurational entropy.", "heat_capacity_j_per_g_k": {"100 K": 0.182, "150 K": 0.204, "200 K": 0.214, "250 K": 0.218, "300 K": 0.221, "400 K": 0.224, "500 K": 0.225, "600 K": 0.226}, "vibrational_entropy_at_300_k_j_per_k_and_mole_of_atoms": 48.2, "zero_point_energy_mev_per_atom": 19.7}, "vibrations": {"method": "Our sums over the same harmonic r²SCAN+rVV10 modes and Allen–Feldman diffusivities of our DFT code, with the cells pooled. A participation ratio is 1 where all atoms share a mode's energy equally.", "known_error": "They weren't checked against measurements. In four cells of various glasses, VASP's wavenumbers agreed within about 5 cm⁻¹ (root mean square). So small a cell describes the lowest band poorly, and overstates a localised mode's participation ratio.", "columns": ["per cent of the modes", "their mean diffusivity in mm²/s", "per cent of the conductivity at 300 K", "their mean participation ratio at Γ", "per cent of the infrared intensity at Γ, by the Born charges of cells 1, 5 and 6"], "by_wavenumber_per_cm": {"0 to 20": [4.1, 0.433, 16.5, 0.4, 1.3], "20 to 40": [13.0, 0.248, 30.3, 0.46, 5.1], "40 to 60": [15.2, 0.167, 23.7, 0.45, 9.1], "60 to 80": [14.6, 0.118, 16.0, 0.41, 12.4], "80 to 100": [10.7, 0.075, 7.4, 0.32, 11.1], "100 to 120": [5.6, 0.032, 1.7, 0.16, 11.3], "120 to 140": [4.1, 0.022, 0.8, 0.09, 11.4], "140 to 160": [6.1, 0.02, 1.1, 0.11, 9.5], "160 to 180": [7.2, 0.014, 0.9, 0.09, 8.5], "180 to 200": [7.9, 0.015, 1.0, 0.1, 8.8], "200 to 220": [5.9, 0.009, 0.5, 0.07, 4.7], "220 to 240": [3.5, 0.004, 0.1, 0.05, 3.6], "240 to 260": [1.8, 0.001, 0.0, 0.03, 1.9], "260 to 280": [0.5, 0.001, 0.0, 0.03, 1.5]}}, "dielectric_response": {"method": "Perturbation theory in r²SCAN+rVV10 by our DFT code, on one shifted k-point, with the ions' part from the harmonic modes at Γ. One soft mode can dominate that part in a cell, so these are medians over cells 1, 5 and 6.", "known_error": "These weren't checked against measurements, and defect levels in a quenched cell's gap can inflate them. In 99 chalcogenide cells the electronic constant was a median 6% above that of a method in VASP, and the static one 9%. In cells 1, 5 and 6, the program warned that the k-points may be too few for this response.", "electronic_dielectric_constant": 17.1, "static_dielectric_constant": 32.4, "mean_born_charges_e": {"As": 1.13, "Se": -1.49, "Te": -0.27}}, "run_times": ["r²SCAN+rVV10 relaxation, perturbation theory with a field and Allen–Feldman sums in our DFT code, 5 runs (100 atoms): 3,265 to 3,943 s each on 16 vCPUs (AMD EPYC).", "r²SCAN+rVV10 relaxation, perturbation theory and Allen–Feldman sums in our DFT code, 3 runs (100 atoms): 2,800 to 2,851 s each on 16 vCPUs (AMD EPYC)."]}